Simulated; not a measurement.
{"formula": "Dy3Ga5", "space_group": "Pnma", "property": "plasma frequency and Fermi velocity", "method": {"name": "r²SCAN", "program": "Our DFT code and BoltzTraP2 26.3.1", "known_error": "In our tests on 28 metals, its plasma frequencies missed the measured ones by 13% in the median and were mostly too high, most of all in the magnets Fe and FeSn, at 1.7 and 2.6 times the measured."}, "notes": ["BoltzTraP2 interpolated the bands from 1036 irreducible k-points. The sums over the Fermi surface are at 300 K, without spin–orbit coupling. The plasma frequency is Drude's, unscreened. All electrons are taken to have one mean free path λ, which isn't calculated. Correlations that make electrons heavier are left out.", "The remaining notes are on the crystal's structure and ground state.", "Dy is calculated as trivalent, with its 4f electrons held in the core, so their moment and levels are left out. Its PAW file is pslibrary's, regenerated with an added f projector that was set by agreement with VASP."], "structure": {"cell": {"a": 11.382, "b": 9.594, "c": 6.101}, "sites": [["Dy", "4c", 0.0775, 0.25, 0.1505], ["Dy", "8d", 0.1487, 0.5115, 0.6107], ["Ga", "4c", 0.005, 0.25, 0.6297], ["Ga", "4c", 0.2526, 0.25, 0.8199], ["Ga", "4c", 0.3026, 0.25, 0.4043], ["Ga", "8d", 0.0893, 0.5545, 0.1278]], "relaxed_in": "r²SCAN", "starting_structure": "a calculated one from the Materials Project"}, "values": {"plasma_frequency_eV": 2.33, "rms_fermi_velocity_1e5_m_per_s": 3.08, "resistivity_times_mean_free_path_1e-16_ohm_m2": 30.9, "lowest_plasma_frequency_eV": 2.1, "highest_plasma_frequency_eV": 2.6, "resistivity_times_mean_free_path_along_best_axis_1e-16_ohm_m2": 25.5, "resistivity_times_mean_free_path_along_worst_axis_1e-16_ohm_m2": 37.8}, "ground_state": {"method": "r²SCAN", "program": "our DFT code", "energy_above_hull_meV_per_atom": 19, "magnetic_order_without_4f_moments": "none"}, "notes_on_the_results": {"notes": ["The plasma frequency is 2.60 eV along b, 2.27 along a and 2.10 along c, with a root mean square of 2.33. On their own k-mesh, these sums have 0.46 states per eV and atom at the Fermi level.", "The resistivity times λ is 25.5 × 10⁻¹⁶ Ω m² along b, 31.8 along a and 37.8 along c, with a harmonic mean of 30.9.", "The remaining notes are on the crystal's structure and ground state.", "An estimate puts this formula's other structure higher. It rests on a stored DFT result in VASP's r²SCAN, shifted by a fit to the scale of our DFT code's r²SCAN. Only the shift depends on a structure that a learned potential relaxed."]}, "run_times": {"this_property": ["Our DFT code, r²SCAN single point with band energies, 9 runs (32 atoms, 72 k-points): from 19 s (bands at 30 k-points) to 3.4 min (bands at 320 k-points) on 16 vCPUs, summing to 16 min.", "BoltzTraP2, band interpolation and Boltzmann transport, 5 runs (32 atoms, 10 bands): from 2 s (30 irreducible k-points) to 11 s (1,036 irreducible k-points) on 4 vCPUs (AMD EPYC), summing to 22 s.", "Together these used 4.4 vCPU-hours."]}}